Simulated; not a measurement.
{"formula": "RuSe2", "space_group": "Pa-3", "property": "Seebeck coefficient against doping and temperature", "of": {"carriers": "electrons"}, "method": {"name": "Boltzmann equation at a constant relaxation time, on r²SCAN's bands with spin–orbit coupling", "program": "The DFT code and BoltzTraP2 26.3.1", "known_error": "In our tests on 18 doped crystals with gaps under 1 eV in r²SCAN, it missed 76 measured coefficients by 24 μV/K in the median, and nine in ten by under 100."}, "notes": ["BoltzTraP2 interpolated the bands from 93 k-points that symmetry leaves distinct, and misses further points near the edges by about 4 meV.", "The undoped values hang on the gap, and the coefficient above all on the assumption that electrons and holes have the same relaxation time. At 300 K they hold only for a perfect crystal, since a real one's defects can outnumber so few carriers. At 300 K the coefficient can be tens of μV/K off, since the sums count no state over 18 kT from the Fermi level.", "Each mass is that of one parabolic band with as many electrons and the same conductivity or Seebeck coefficient. Those are of the electrons alone, and count the undoped crystal's own among them.", "While one sign of carrier conducts, the coefficient depends on how the relaxation time changes with energy, and not on its length. The second set of values has scattering in proportion to the density of states, which in doped crystals missed measurements by more, nearly always falling short, and sometimes had the wrong sign.", "The highest power factor is sought among the dopings of 10¹⁷ to 10²¹ per cm³ that give the coefficient the carriers' own sign, and leave the Fermi level within 0.5 eV of the gap.", "Doping only moves the Fermi level in the static crystal's bands, which is crude at 10²¹ per cm³. Phonon drag and polarons are left out, and whether the crystal can be so doped or so heated isn't calculated."], "caution": "Some of these results are doubtful; see the notes after them.", "structure": {"cell": {"a": 5.971}, "sites": [["Ru", "4a", 0, 0, 0], ["Se", "8c", 0.3803, 0.3803, 0.3803]], "relaxed_in": "r²SCAN", "starting_structure": "a measured one from the Crystallography Open Database"}, "values": {"net_doping_per_cm3": [1e+18, 1e+19, 1e+20, 1e+21], "seebeck_coefficient_microvolt_per_K": {"300 K": [-348, -164, -48, null], "600 K": [-326, -244, -92, null], "900 K": [-206, -214, -128, null]}, "seebeck_coefficient_with_scattering_by_density_of_states_microvolt_per_K": {"300 K": [-296, -122, -24, null], "600 K": [-328, -194, -51, null], "900 K": [-221, -195, -77, null]}, "conductivity_over_relaxation_time_1e18_per_ohm_m_s": {"300 K": [0.084, 0.82, 7.1, null], "600 K": [0.16, 0.78, 6.9, null], "900 K": [1.0, 1.4, 6.6, null]}, "undoped_seebeck_coefficient_microvolt_per_K": {"300 K": -585, "600 K": -301, "900 K": -203}, "undoped_seebeck_coefficient_with_scattering_by_density_of_states_microvolt_per_K": {"300 K": -781, "600 K": -357, "900 K": -224}, "undoped_conductivity_over_relaxation_time_1e18_per_ohm_m_s": {"300 K": 0.00032, "600 K": 0.12, "900 K": 0.99}, "undoped_carriers_of_each_sign_per_cm3": {"300 K": 3300000000000000.0, "600 K": 1.4e+18, "900 K": 1.3e+19}, "fermi_level_above_the_conduction_band_bottom_eV": {"300 K": [-0.04, 0.04, 0.22, null], "600 K": [-0.1, 0.0, 0.21, null], "900 K": [-0.04, -0.01, 0.19, null]}, "conductivity_mass_in_electron_masses": {"300 K": [0.34, 0.34, 0.4, null], "600 K": [0.36, 0.37, 0.41, null], "900 K": [0.39, 0.39, 0.43, null]}, "seebeck_mass_in_electron_masses": {"300 K": [0.32, 0.32, 0.35, null], "600 K": [0.33, 0.33, 0.35, null], "900 K": [0.34, 0.34, 0.35, null]}, "highest_power_factor_over_relaxation_time_1e10_W_per_m_K2_s": {"300 K": 2.3, "600 K": 6.2, "900 K": 11}, "doping_at_that_power_factor_per_cm3": {"300 K": 2e+19, "600 K": 5e+19, "900 K": 9e+19}, "seebeck_coefficient_at_that_power_factor_microvolt_per_K": {"300 K": -131, "600 K": -135, "900 K": -134}, "gap_of_these_bands_eV": 0.49}, "ground_state": {"method": "r²SCAN", "program": "dft", "energy_above_hull_meV_per_atom": 0, "magnetic_order": "none"}, "notes_on_the_results": {"notes": ["The undoped crystal's own electrons and holes change the coefficient by 10 μV/K or more up to 10¹⁸ per cm³ at 600 K and up to 10¹⁹ at 900 K, and the second set's often at heavier doping and lower temperature too. Those values hang on the gap, and on giving electrons and holes the same relaxation time. r²SCAN usually makes a gap too narrow. HSE06 gives these bands a gap of 1.24 eV.", "The bands have a gap of 0.49 eV, against a gap of 0.50 eV without spin–orbit coupling.", "Within 0.3 eV of their bottom, the conduction bands have minima at Γ (one valley).", "A null Seebeck coefficient at one doping is where the Fermi level would lie over 0.5 eV beyond the gap, which wasn't calculated.", "The remaining notes are on the crystal's structure and ground state.", "At its size, the gap in r²SCAN is typically 20 to 40% too narrow, by our tests, and can be under half the real one."]}, "run_times": {"this_property": ["r²SCAN+SOC single point with band energies, 3 runs (12 atoms, 5×5×5 k-mesh): from 14 s (bands at 22 k-points) to 28 s (bands at 91 k-points) on 16 vCPUs (AMD EPYC), summing to 58 s.", "BoltzTraP2, band interpolation and Boltzmann transport (12 atoms, 13 bands, 93 irreducible k-points): 5 s on 4 vCPUs (AMD EPYC).", "BoltzTraP2, band interpolation and search for valleys (12 atoms, 13 bands, 93 irreducible k-points): 2 s on 4 vCPUs (AMD EPYC).", "Together these used 16 vCPU-minutes."]}}